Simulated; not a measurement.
{"step": "Si–H + NH₃ → Si–NH₂ + H₂", "site": "a dangling bond on Si, backed by three N", "place": "1.0 Å into the amorphous Si₃N₄ from interface 2, the N face, (000-1), of GaN under Si₃N₄", "stack": "Si₃N₄ on the polar faces of GaN", "series": ["a molecule that takes the H off one passivated site (at H168, a dangling bond on Si, backed by three N) in a stack of Si₃N₄ on the polar faces of GaN, by the molecule", "the step X–H + NH₃ → X–NH₂ + H₂ (X is the site's own atom), at the dangling bonds in a stack of Si₃N₄ on the polar faces of GaN", "X–H + NH₃ → X–NH₂ + H₂ (X is the site's own atom), at the dangling bond that H168 leaves in a stack of Si₃N₄ on the polar faces of Al₀.₂₅Ga₀.₇₅N, and in stacks of the same bonding, by the channel's share of Al"], "model": "The clean cell has 292 atoms and is 11.5 × 11.5 Å in the plane. It repeats 12 Å of GaN and 11 Å of amorphous Si₃N₄, with no vacuum. In the plane the GaN has r²SCAN's lattice constant (a = 3.184 Å). The film is one small network of about 3.0 g/cm³, which stands in for the glass. 10% of its atoms are H, which its band edges and permittivity leave out. Interface 1 has 13 Ga–N bonds to the film. Interface 2 has seven N–Si bonds to the film, with three threefold N atoms left unbonded to it. Both faces' bonding was chosen by counting electrons, to fill every bond and to offset the crystal's polarisation. In r²SCAN the highest filled level, which lies mostly on N in the film, is 0.4 eV over the channel's valence edge. The cell has one twofold N atom, five fourfold N atoms and one fivefold Si atom. The cell is one of 48 networks that were annealed by switching bonds under a model of springs, with 21 H atoms on chosen sorts of site. The learned potential PET-MAD relaxed the lowest, and r²SCAN chose among eight for a low energy, a clean gap, a small field in the channel and a usual density. The cell was aged until 47 anneals and pushes with PET-MAD proposed nothing that r²SCAN put 0.01 eV lower. r²SCAN then relaxed its atoms and its period. A real interface has many local structures, and this is only one.", "method": "Plane-wave PAW DFT in our DFT code, with waves that fade out about a cutoff of 510 eV and end at 561, the one k-point (¼, ¼, ¼) and 0.01 eV of Gaussian smearing. A model of springs sketched routes for this step, with its possible partners and the sides from which they meet. A learned potential followed those, and proposed 2 routes. The meta-GGA r²SCAN took a single point at each one's top, and relaxed the ends of each, with all atoms free in a fixed lattice. It ran a climbing-image nudged elastic band of five inner images on 1 of them. The screened hybrid HSE06 then relaxed that route's ends and band again. The values in the double range-separated hybrid HISS are single points on HSE06's structures. The values in r²SCAN+rVV10 and the GGA RPBE are single points on r²SCAN's structures. The periodic images of each stage's fitted dipole are removed by this study's own model of layered dielectrics. Every functional's start, top and end were solved with a search for lower electronic states. This is one step at one site of one model, and another mechanism can be lower. The energies have no vibrations, tunnelling or temperature.", "known_errors": "Against 10 measured activation energies of H₂'s reaction with dangling bonds and of the H's loss, with zero-point terms, HSE06 was 0.35 eV off on average (16% of their size). That missed our marks, but beat predicting no change between like cases. The others' mean misses were: HISS 0.36 eV (17%), r²SCAN 0.39 eV (18%). At the Si and Ge of a channel, its barriers counted from H₂ in the gas were on average 0.33 eV too low (21%), and its energies to free an H atom 0.48 eV too high (18%). Some of the measured barriers count from H₂ dissolved in the oxide, which could move that first error by 0.1 eV (6%) either way. Those are all in Si, SiGe, SiC or SiO₂, and no other material's, passivant's or step's energy was checked. In 162 cases drawn at random, a wider search from another seed found a top over 0.1 eV lower in r²SCAN for 11, by up to 1.05 eV (65% of its barrier). In 124 cases, VASP's r²SCAN barrier on the same structures differed by 0.01 eV on average (0.9%).", "conventions": "The reaction energy is the end's less the start's. Each is this route's own local minimum, with the reactants or the products side by side, and their lowest form can lie well under it. Atoms keep their numbers in the clean stack, but for added ones and the site's own H, which follow those, and z runs across the layers. Each near atom is given in one periodic image, so a bond may cross the cell's edge. An IAO charge is an atom's charge in our DFT code's intrinsic atomic orbitals.", "bonds_in_HSE06": {"broken": ["Si167–H293", "N294–H297"], "formed": ["Si167–N294", "H293–H297"]}, "barrier_eV": {"HSE06": 2.12, "HISS": 2.29, "r²SCAN": 2.03, "r²SCAN+rVV10": 2.01, "RPBE": 1.86}, "reverse_barrier_eV": {"HSE06": 1.24, "HISS": 1.32, "r²SCAN": 1.19, "r²SCAN+rVV10": 1.18, "RPBE": 1.15}, "reaction_energy_eV": {"HSE06": 0.88, "HISS": 0.97, "r²SCAN": 0.84, "r²SCAN+rVV10": 0.83, "RPBE": 0.71}, "eV over the neutral passivated site alone and NH₃ in the gas": {"start": {"HSE06": 0.41, "HISS": 0.31, "r²SCAN": 0.19, "r²SCAN+rVV10": -0.13, "RPBE": 1.11}, "top": {"HSE06": 2.53, "HISS": 2.6, "r²SCAN": 2.22, "r²SCAN+rVV10": 1.89, "RPBE": 2.97}, "end": {"HSE06": 1.29, "HISS": 1.28, "r²SCAN": 1.03, "r²SCAN+rVV10": 0.7, "RPBE": 1.82}}, "agreement_of_the_functionals": {"spread_of_the_barrier": "0.43 eV, or 20% of HSE06's barrier", "all_give_the_reaction_energy_one_sign": true}, "paths": {"HSE06": {"distance_along_it_angstrom": [0.0, 0.72, 1.43, 2.19, 3.01, 3.87, 4.69], "uncorrected_energy_eV": [0.0, 0.12, 0.87, 2.13, 1.53, 0.99, 0.89], "lengths_angstrom": {"Si167–H293": [1.47, 1.48, 1.58, 1.95, 2.13, 2.24, 2.34], "Si167–N294": [3.18, 3.07, 2.8, 2.68, 2.07, 1.85, 1.83], "H293–H297": [1.57, 1.43, 1.23, 0.8, 0.74, 0.74, 0.75], "N294–H297": [1.01, 1.02, 1.12, 1.77, 1.95, 2.26, 2.64]}}, "r²SCAN": {"distance_along_it_angstrom": [0.0, 0.66, 1.44, 2.13, 2.97, 3.75, 4.63], "uncorrected_energy_eV": [0.0, 0.1, 1.09, 2.03, 1.45, 0.96, 0.84], "lengths_angstrom": {"Si167–H293": [1.47, 1.48, 1.62, 1.99, 2.17, 2.26, 2.34], "Si167–N294": [3.17, 3.08, 2.81, 2.71, 2.08, 1.86, 1.83], "H293–H297": [1.57, 1.43, 1.13, 0.8, 0.74, 0.74, 0.75], "N294–H297": [1.01, 1.02, 1.22, 1.78, 1.96, 2.22, 2.65]}}}, "hydrogen's_vibrations_in_r²SCAN": {"moving_atoms_with_all_others_held": ["H293", "H297"], "harmonic_modes_per_cm": {"start": [883, 968, 1048, 1171, 2228, 3405], "top": ["435i", 564, 721, 873, 1207, 3412], "end": [307, 447, 675, 695, 900, 4244]}, "zero_point_energy_to_add_eV": {"barrier": {"H": -0.181, "D": -0.128}, "reverse_barrier": {"H": -0.03, "D": -0.022}, "reaction_energy": {"H": -0.151, "D": -0.107}}}, "rates": {"about": "Estimates as (kT/h) exp(−barrier/kT), with any zero-point term above, and with no entropy or tunnelling. They are for atoms that already lie as at that end, so the supply of a reactant isn't in them. A barrier under 0.15 eV has none, nor has a path with no top between its ends, or an end that is held or that lies over a dip. The isotope ratio is from the harmonic partition functions of the modes above. An error of 0.1 eV is a factor of 18 at 125 °C, and of 6 at 400 °C.", "forward at 125 °C": {"log10_per_second": {"HSE06": -11.6, "HISS": -13.8, "r²SCAN": -10.5, "r²SCAN+rVV10": -10.2, "RPBE": -8.3}, "spread_in_decades": 5.5, "rate_over_that_with_D_for_every_moving_H": 4.2}, "forward at 400 °C": {"log10_per_second": {"HSE06": -1.4, "HISS": -2.6, "r²SCAN": -0.7, "r²SCAN+rVV10": -0.5, "RPBE": 0.6}, "spread_in_decades": 3.2, "rate_over_that_with_D_for_every_moving_H": 2.3}, "reverse at 125 °C": {"log10_per_second": {"HSE06": -2.4, "HISS": -3.4, "r²SCAN": -1.8, "r²SCAN+rVV10": -1.6, "RPBE": -1.3}, "spread_in_decades": 2.1, "rate_over_that_with_D_for_every_moving_H": 1.8}, "reverse at 400 °C": {"log10_per_second": {"HSE06": 4.1, "HISS": 3.5, "r²SCAN": 4.5, "r²SCAN+rVV10": 4.5, "RPBE": 4.8}, "spread_in_decades": 1.3, "rate_over_that_with_D_for_every_moving_H": 1.7}}, "electrons_in_HSE06": {"gap of GaN, eV": 3.21, "start": {"iao_charges": {"H293": -0.21, "N294": -0.68, "H295": 0.31, "H296": 0.33, "H297": 0.29, "Si167": 1.29}}, "top": {"iao_charges": {"H293": -0.04, "N294": -0.89, "H295": 0.28, "H296": 0.31, "H297": 0.1, "Si167": 1.49}, "localised orbitals over the valence edge of GaN": [{"eV": 4.57, "spin": "both", "filling": 0.0, "largest_shares": {"Si167": 0.11, "H297": 0.04, "H293": 0.04, "Si221": 0.03}}]}, "end": {"iao_charges": {"H293": -0.06, "N294": -0.83, "H295": 0.29, "H296": 0.33, "H297": 0.05, "Si167": 1.46}}}, "ends_in_HSE06": {"start": [{"atom": "H293", "bonds_angstrom": {"Si167": 1.471}}, {"atom": "N294", "bonds_angstrom": {"H297": 1.009, "H295": 1.021, "H296": 1.022, "Si227": 1.98}, "bond_angles_degrees": [106.6, 106.8, 107.4, 107.8, 108.6, 118.9]}, {"atom": "H295", "bonds_angstrom": {"N294": 1.021}}, {"atom": "H296", "bonds_angstrom": {"N294": 1.022}}, {"atom": "H297", "bonds_angstrom": {"N294": 1.009}}, {"atom": "Si167", "bonds_angstrom": {"H293": 1.471, "N8": 1.749, "N259": 1.752, "N248": 1.78}, "bond_angles_degrees": [98.8, 99.6, 108.8, 112.7, 117.7, 118.6]}], "end": [{"atom": "H293", "bonds_angstrom": {"H297": 0.747}}, {"atom": "N294", "bonds_angstrom": {"H295": 1.006, "H296": 1.024, "Si167": 1.827, "Si227": 2.191}, "bond_angles_degrees": [96.7, 104.3, 108.1, 108.3, 118.4, 120.4]}, {"atom": "H295", "bonds_angstrom": {"N294": 1.006}}, {"atom": "H296", "bonds_angstrom": {"N294": 1.024}}, {"atom": "H297", "bonds_angstrom": {"H293": 0.747}}, {"atom": "Si167", "bonds_angstrom": {"N259": 1.732, "N8": 1.761, "N248": 1.807, "N294": 1.827}, "bond_angles_degrees": [92.1, 108.8, 110.4, 111.4, 112.2, 121.1]}]}, "near_atoms_in_HSE06_angstrom": {"start": {"H297": [-1.2, 0.48, -0.12], "H293": [0.07, -0.39, 0.13], "N294": [-2.06, 0.26, -0.6], "Si167": [0.1, -1.82, 0.46], "H295": [-2.63, 1.1, -0.59], "H163": [-0.72, 1.55, 1.34], "H296": [-2.55, -0.47, -0.07], "N8": [0.07, -1.73, 2.21], "H174": [2.17, 0.83, 1.34], "N248": [1.62, -2.26, -0.35], "N273": [-0.4, -1.51, -2.28], "Si227": [-1.6, -0.08, -2.5], "N252": [1.66, 0.44, -2.27], "N11": [-0.8, 1.41, 2.34], "N271": [-0.89, 1.62, -2.35], "N259": [-1.26, -2.8, -0.07], "Ga23": [-1.31, -0.42, 2.84], "Si230": [2.86, 0.94, -1.05], "N13": [2.23, 0.68, 2.35], "N173": [2.38, 2.3, -0.19], "Si189": [1.28, -2.41, -2.08], "Si195": [-0.94, -3.05, -1.76], "N263": [-0.26, 3.71, -0.14], "Si222": [-0.99, 3.34, -1.76], "N5": [-3.01, -0.89, 2.25], "Si204": [1.47, 3.67, -0.61], "H161": [1.21, 3.58, 1.44], "N288": [-3.44, -0.68, -2.47], "N256": [-2.66, 3.42, -0.86], "Ga20": [-0.39, -3.52, 2.85], "H164": [-3.87, 2.22, 1.24], "Si224": [-4.31, 0.79, -2.68], "N175": [-5.12, 0.92, -0.99], "N254": [-5.04, -1.62, -0.24]}, "top, those over 0.1 Å from the start": {"H297": [0.0, 0.0, 0.0], "H293": [0.77, -0.07, 0.22], "N294": [-1.7, -0.06, -0.5], "H295": [-1.94, 0.9, -0.26], "H296": [-2.44, -0.62, -0.1], "N8": [0.04, -1.64, 2.1], "Si227": [-1.56, -0.12, -2.35]}, "end, those over 0.1 Å from the start": {"H297": [0.94, 1.1, 0.19], "H293": [0.73, 0.44, 0.48], "N294": [-1.2, -0.37, -0.32], "Si167": [-0.15, -1.72, 0.33], "H295": [-0.94, 0.59, -0.17], "H296": [-2.11, -0.52, 0.12], "N8": [-0.01, -1.6, 2.08], "N248": [1.48, -2.06, -0.37], "N273": [-0.33, -1.67, -2.44], "Si227": [-1.49, -0.22, -2.48], "N271": [-0.88, 1.51, -2.26], "N259": [-1.31, -2.92, -0.15], "N173": [2.49, 2.37, -0.25], "Si195": [-0.87, -3.18, -1.8], "H161": [1.14, 3.66, 1.43], "N288": [-3.28, -0.63, -2.27], "Ga20": [-0.42, -3.45, 2.78], "Si224": [-4.2, 0.79, -2.61]}}, "run_times": ["r²SCAN relaxation in our DFT code (292 atoms): 60 s on 16 vCPUs (AMD EPYC).", "r²SCAN single point with a search for lower states in our DFT code (292 atoms): 124 s on 16 vCPUs (AMD EPYC).", "sketches of the reaction's routes from a model of springs: 4 s on 2 vCPUs (AMD EPYC).", "searches for saddles and their ends with a learned potential, and not DFT (296 atoms): 72 s on one shared H100.", "r²SCAN single point in our DFT code, 2 runs (296 atoms): 64 to 78 s each on 16 vCPUs (Intel Xeon 6975P-C).", "r²SCAN relaxation of a reaction's end in our DFT code, 4 runs (296 atoms): 114 to 222 s each on 16 vCPUs (AMD EPYC 9R45, Intel Xeon).", "r²SCAN elastic band in our DFT code (296 atoms): 896 s on 16 vCPUs (AMD EPYC).", "r²SCAN single point with a search for lower states in our DFT code, 3 runs (296 atoms): 12 to 13 s each on one H100.", "HSE06 relaxation in our DFT code (292 atoms): 520 s on 16 vCPUs (AMD EPYC).", "HSE06 single point with a search for lower states in our DFT code (292 atoms): 599 s on 32 vCPUs (AMD EPYC).", "HSE06 relaxation of a reaction's end in our DFT code, 2 runs (296 atoms): 15 to 18 s each on one H100.", "HSE06 elastic band in our DFT code (296 atoms): 111 s on one H100.", "HSE06 single point with a search for lower states in our DFT code, 3 runs (296 atoms): 39 to 45 s each on one H100.", "HISS single point with a search for lower states in our DFT code, 3 runs (296 atoms): 53 to 63 s each on one H100.", "HISS single point with a search for lower states in our DFT code (292 atoms): 620 s on 32 vCPUs (AMD EPYC).", "RPBE single point with a search for lower states in our DFT code, 3 runs (296 atoms): 13 to 16 s each on one H100.", "RPBE single point with a search for lower states in our DFT code (292 atoms): 113 s on 16 vCPUs (AMD EPYC).", "r²SCAN+rVV10 single point with a search for lower states in our DFT code, 3 runs (296 atoms): 12 to 14 s each on one H100.", "r²SCAN+rVV10 single point with a search for lower states in our DFT code (292 atoms): 159 s on 16 vCPUs (AMD EPYC).", "r²SCAN displacements of hydrogen in our DFT code, 3 runs (296 atoms): 520 to 635 s each on 16 vCPUs (Intel Xeon)."]}